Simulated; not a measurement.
{"formula": "BiAsS3", "space_group": "Pnma", "property": "lattice thermal conductivity", "of": {"temperature_K": 300}, "method": {"name": "the phonons' Boltzmann equation with three-phonon, four-phonon and isotope scattering, and wave-like tunnelling between branches, on forces from r²SCAN+rVV10", "program": "The DFT code, phono3py 4.13 and FourPhonon 1.3, with our own scripts for the force constants", "known_error": "In our tests near 300 K, some in PBEsol, crystals that were too anharmonic for this method or had imaginary modes came out at 0.3 to 4 times the measured value."}, "notes": ["Bi and As are ordered here on sites with like surroundings, over which a real sample may mix them at random. The conductivity is the ordered model's. Scattering by disorder is left out, so the disordered alloy's may be several times lower, above all where it mixes unlike masses.", "Wavevectors q are in the reciprocal axes of the conventional cell.", "The vibrations are calculated without spin–orbit coupling, which can shift them with such heavy atoms.", "The remaining notes are on the crystal's structure and ground state.", "With spin–orbit coupling a gap in r²SCAN+rVV10 is usually too narrow, so it needn't be nearer the real one than the gap without."], "caution": "Some of these results are doubtful; see the notes after them.", "structure": {"cell": {"a": 9.406, "b": 3.783, "c": 13.197}, "sites": [["Bi", "4c", 0.0041, 0.25, 0.1391], ["As", "4c", 0.1549, 0.25, 0.5696], ["S", "4c", 0.1611, 0.25, 0.973], ["S", "4c", 0.3028, 0.25, 0.7099], ["S", "4c", 0.4859, 0.25, 0.1263]], "relaxed_in": "r²SCAN+rVV10", "starting_structure": "a calculated one from the Alexandria database"}, "values": {"conductivity_W_per_m_K": null}, "ground_state": {"method": "r²SCAN+rVV10", "program": "dft", "energy_above_hull_meV_per_atom": 49, "magnetic_order": "none"}, "notes_on_the_results": {"notes": ["The conductivity isn't settled, since at 300 K the calculated widths of its phonons are on average 11.9% of their frequencies, and we trust this perturbation theory only up to 8%. The fitted force constants give no imaginary phonon.", "Much of the heat would pass by tunnelling between modes, which this method overestimates in a crystal of weakly bound layers, chains or molecules. The solution itself came to 1.05 W/(m K), as a mean over directions. That and the figures below may be far off, and count as no values. In our tests, crystals that were too anharmonic mostly came out at 0.4 to 0.9 times their measured conductivities, but CuI at 4 times. The force constants were fitted to the forces in 70 randomly displaced supercells, with Born charges found by perturbation theory with r²SCAN.", "By direction, the solution came to 0.68 W/(m K) along a, 1.97 along b and 0.49 along c. The lowest isn't settled, since much of it is tunnelling between modes, which this method overestimates across weakly bound layers or chains. The middle principal value, 0.68, may be too high, since 51% of it is tunnelling between modes, which this method overestimates across weakly bound chains or molecules.", "The heat capacity is 1.65 MJ/(m³ K). In displacements as large as classical thermal motion's, the cubic forces are 18% of the harmonic ones. The strongest bonds set that figure, which says little of a loosely held atom. Over all the modes, most of which carry little heat, the phonons' widths are on average 11.9% of their frequencies. Four-phonon collisions make 16% of the scattering of those that carry the heat.", "Half of the heat is carried by phonons below 29 cm⁻¹, and nine tenths below 149, in a spectrum that reaches 338. Half is carried by free paths of over 7.3 nm, in modes that hold 1.4% of the heat capacity. Half is carried by phonons that are faster than 1.6 km/s, and half by those that live longer than 4.5 ps. These medians follow whichever modes still carry the heat, so more scattering can raise them.", "By frequency, in steps of 25 cm⁻¹ from zero, the shares of the heat are 36, 31, 7, 6, 5, 5, 2, 2 and 2%, with 3% above 225. By branch, counted from the lowest at each wavevector, the first 6 carry 20, 14, 9, 9, 10 and 3%, and the other 54 together 35%.", "These are the 8 modes with the largest shares of the heat on this mesh of 375 wavevectors, each with its number of equivalent wavevectors, its frequency, speed and lifetime, and their joint share: branch 3 at q = (0, 0, 1/5), ×2, 15 cm⁻¹, 2.7 km/s, 33 ps, 2.7%; branch 4 at q = (0, 1/15, 1/5), ×4, 26 cm⁻¹, 3.3 km/s, 11 ps, 2.6%; branch 2 at q = (0, 1/15, 0), ×2, 13 cm⁻¹, 2.3 km/s, 33 ps, 2.4%; branch 1 at q = (0, 1/15, 1/5), ×4, 13 cm⁻¹, 2.1 km/s, 21 ps, 2.1%; branch 2 at q = (1/5, 0, 0), ×2, 13 cm⁻¹, 1.8 km/s, 35 ps, 2.0%; branch 1 at q = (0, 1/15, 0), ×2, 9 cm⁻¹, 1.5 km/s, 62 ps, 2.0%; branch 5 at q = (1/5, 1/15, 1/5), ×8, 29 cm⁻¹, 2.5 km/s, 6.6 ps, 1.9%; branch 1 at q = (1/5, 1/15, 1/5), ×8, 12 cm⁻¹, 1.9 km/s, 9.6 ps, 1.5%. The modes nearest Γ also stand for the longer waves that the mesh misses, so their shares, and those of the lowest frequencies, depend on the mesh. The four-phonon rates are sampled at random, so the lifetime and share of a mode that is scattered mostly that way can be far off.", "It would be 13% higher without four-phonon scattering, the same with one isotope of each element, and 1% lower by relaxation times, which treat every collision as resisting the flow. Tunnelling between modes gives 41% of it, or 0.43 W/(m K), which is left out of the shares of the heat above. Our own correction for the longest sound waves, which phono3py's mesh samples poorly, gives 7% of the conductivity. In grains of 100 nm, whose walls scatter every phonon, it is 0.95 W/(m K), or 90% as much. Of the heat in those grains, tunnelling aside, half is carried below 35 cm⁻¹ and nine tenths below 166, and the lowest three branches carry 37%. Tunnelling isn't calculated again for the mean values without four-phonon scattering, with one isotope of each element and in grains, but is held at 0.43 W/(m K).", "By the fitted force constants, the lowest optical mode at Γ is 20 cm⁻¹, moving the atoms mostly along b, with 55% of its kinetic energy on Bi, 31% on As and 14% on S; and the lowest mode of the waves that double the cell, at q = (0, 0, 1/2), is 15 cm⁻¹, moving the atoms mostly along b, with 55% of its kinetic energy on Bi, 25% on As and 20% on S. Under 40 cm⁻¹ the fit can be off by tens of cm⁻¹, and can hide a weak instability.", "At 300 K its phonons are strongly damped. Heat then also shifts their frequencies, which is left out, and can change the value by a third or more.", "A separate calculation of its harmonic spectrum, by frozen waves, found no imaginary mode at its own wavevectors.", "The remaining notes are on the crystal's structure and ground state.", "Spin–orbit coupling narrows the gap in r²SCAN+rVV10 little, if at all. In our tests on such compounds of Pb, Bi or Po, that gap was typically 20 to 30% narrower than HSE06's, which may itself be too wide."]}, "run_times": {"this_property": ["Drawing of randomly displaced supercells: 2 s on 4 vCPUs (AMD EPYC).", "r²SCAN+rVV10 single point, 74 runs: from 16 s (60 atoms, 2×2×2 k-mesh) to 70 s (100 atoms, 2×2×2 k-mesh) on 16 vCPUs, summing to 39 min.", "r²SCAN DFPT permittivity and Born charges with their ground state (20 atoms, 48 k-points, 240-point k-mesh for the density and further k-points of its own for the field's response): 2.5 min on 16 vCPUs (AMD EPYC).", "phono3py and FourPhonon, phonon Boltzmann transport with three-phonon scattering and randomly sampled four-phonon processes, after a fit of force constants to given forces (20 atoms, 375 three-phonon q-points): 4.8 min on 16 vCPUs (AMD EPYC).", "Together these used 12 vCPU-hours."]}}